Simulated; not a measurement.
{"step": "CH3N(CH3)CH2C(CH3)(O)O* + O* → CH3N(CH3)CHC(CH3)(O)O* + OH*", "face": "Cu(111)", "about": "Part of a network of reactions for the thermal atomic layer deposition of Cu on itself. The slab was cut from the crystal at rev-vdW-DF2's lattice (a = 3.608 Å), and is 6.2 Å thick, with its lowest 50% of atoms held. In rev-vdW-DF2's tests of this slab with Cl, CO and an adatom, a finer k-mesh than the energies' moved an energy of adsorption by up to 0.02 eV (1.4%), a wider cell (where the site was the same) by 0.03 eV (2.2%), and more held layers by 0.04 eV (3.0%), where the percentages are of those energies' mean size.", "method": "Plane-wave PAW DFT in our DFT code. rev-vdW-DF2 made the structures and vibrations, from starts that learned potentials proposed, and r²SCAN+rVV10, optB88-vdW and RPBE are single points on those structures. optB88-vdW is close kin to rev-vdW-DF2, so their agreement shows little, and RPBE has no dispersion, so it binds large fragments too weakly. A star marks what is adsorbed. Each fragment is alone in its cell on a clean face, where a film that grows is crowded and rough. Energies are electronic, with no zero-point energy unless they say so. The slab is Cu64, with its lowest 32 atoms held, in a cell of 0.90 nm² by 25 Å, with a dipole correction. Its k-mesh is 2×2 shifted for structures and 4×4 shifted for energies, which are extrapolated from a Gaussian smearing of 0.2 eV. Each energy had a search for lower electronic states. rev-vdW-DF2's also tested for a magnet, and the other methods have spin only where it found one. Wavenumbers are with the slab held still, so by the reduced mass the stretch of a bond to one of its atoms is too low, by up to about half where that atom is much the lighter. Reactants and products are each at their lowest found, and apart, from runs that aren't among those timed here. Atoms count as bonded within 1.22 times the sum of their covalent radii plus 0.1 Å, and hollows of different stacking aren't told apart.", "search": "The learned potential PET-MAD began 18 scans and 40 guesses with the bonds half made, and refined the lowest, which it also tried at 24 other places. Another learned potential climbed from 32 copies of the lowest tops. DFT tried 4 of the lowest paths, and a lower one may exist. Moves between sites and conformers are taken to be faster than the step. One calculator jumped between all these structures, which is the likely cause of any warning on its trajectory's energy.", "known_errors": ["Against 15 barriers of small molecules on Ru, Rh, Ir and NiAl, derived from measurements (three are those of functionals that match molecular beams, one of them RPBE), the mean absolute error was 0.41 eV (46% of the mean size) in rev-vdW-DF2, 0.50 (55%) in r²SCAN+rVV10, 0.35 (39%) in optB88-vdW and 0.16 (18%) in RPBE. On average rev-vdW-DF2 put the 7 from the gas 0.56 eV (77%) too low, the 5 splittings on the surface 0.29 eV (31%) too low and the 3 recombinations 0.28 eV (22%) too high. In rev-vdW-DF2, 29 differences between them of over 0.2 eV (0.87 on average) were 58% off, and 86% had the right sign. So rev-vdW-DF2 missed our pass mark (0.2 eV and 25%, with differences under 50% off and 85% right in sign). RPBE met it. Trends between faces are barely tested. No measured case had a halogen, a precursor or a large ligand, or was on Mo or a silicide.", "A random 162 steps were searched again on PET-MAD alone, about three times as hard and from another seed. In rev-vdW-DF2 its top was over 0.1 eV lower (about 14% of a typical barrier) in 24, and that much higher in 11. Only 10 of the lower ones were converged saddles that lead to the products, and those were at most 0.5 eV lower.", "As a test of the program alone, VASP made r²SCAN+rVV10 single points on the same structures for 1099 steps of smaller fragments without spin. Its barriers differed from our DFT code's by a mean 0.004 eV (0.6% of their mean size), and by at most 0.03."], "outcome": "The top is a saddle that was converged on DFT's forces, with a negative curvature along its mode. DFT relaxations from its two sides gave the structures before and after it. Those could stop at 0.05 eV/Å, so either may be a shelf and no true minimum.", "top_above_the_reactants_eV": {"rev-vdW-DF2": 1.06, "r²SCAN+rVV10": 1.32, "optB88-vdW": 1.11, "RPBE": 0.8, "range": "0.52 eV, 48% of their mean size (0.26 eV without RPBE)"}, "reaction_energy_eV": {"rev-vdW-DF2": 0.16, "r²SCAN+rVV10": 0.26, "optB88-vdW": 0.21, "RPBE": 0.0, "range": "0.26 eV, 165% of their mean size (0.10 eV without RPBE)", "signs": "too near zero to tell"}, "rates": {"about": "By transition-state theory, at kT/h over the highest in free energy of the top and the two sides, with no tunnelling, diffusion or count of equivalent paths. Where two fragments meet, a constant is per site, and is to be multiplied by both coverages. The adsorbate's atoms vibrate harmonically on a rigid slab, with imaginary modes and those under 50 cm⁻¹ raised to that, which understates the entropy of what is loosely bound.", "°C": [200, 300, 400], "forward": {"rev-vdW-DF2_zero_point_change_to_the_top_eV": -0.22, "rev-vdW-DF2_prefactor_over_the_top_at_300_°C_per_s": "8.4e+13", "log10_rate_constant_per_s": {"rev-vdW-DF2": [4.8, 6.5, 7.7], "r²SCAN+rVV10": [2.1, 4.2, 5.8], "optB88-vdW": [4.2, 6.0, 7.3], "RPBE": [7.5, 8.8, 9.6], "range": [5.4, 4.6, 3.8], "range_without_RPBE": [2.7, 2.3, 1.9]}}, "backward": {"rev-vdW-DF2_zero_point_change_to_the_top_eV": -0.14, "rev-vdW-DF2_prefactor_over_the_top_at_300_°C_per_s": "2.9e+12", "log10_rate_constant_per_s": {"rev-vdW-DF2": [4.3, 5.7, 6.7], "r²SCAN+rVV10": [2.6, 4.3, 5.5], "optB88-vdW": [4.3, 5.7, 6.7], "RPBE": [5.4, 6.6, 7.5], "range": [2.8, 2.3, 2.0], "range_without_RPBE": [1.7, 1.4, 1.2]}}}, "in_rev-vdW-DF2": {"apart": {"CH3N(CH3)CH2C(CH3)(O)O*": "O to 1 Cu; O to 2 Cu", "O*": "O to 3 Cu", "CH3N(CH3)CHC(CH3)(O)O*": "O to 2 Cu (×2)", "OH*": "O to 3 Cu"}, "along_the_path": {"before": {"eV_against_the_top_on_the_structures_mesh": -0.67, "parting_C10–H11_Å": 1.11, "forming_H11–O20_Å": 2.35, "bonded": "O to 2 Cu (×2); O to 3 Cu"}, "top": {"eV_against_the_top_on_the_structures_mesh": 0.0, "parting_C10–H11_Å": 1.38, "forming_H11–O20_Å": 1.21, "bonded": "O to 2 Cu (×2); O to 3 Cu"}, "after": {"eV_against_the_top_on_the_structures_mesh": -0.64, "parting_C10–H11_Å": 2.51, "forming_H11–O20_Å": 0.98, "bonded": "O to 2 Cu (×3)"}}, "at_the_top": {"bonds_to_the_slab_Å": {"O18–Cu(s)": [1.95, 2.15], "O19–Cu(s)": [1.96, 2.13], "O20–Cu(s)": [1.93, 2.01, 2.02]}, "own_bonds_Å": {"C1–N5": 1.46, "N5–C6": 1.45, "N5–C10": 1.39, "C10–H11": 1.38, "C10–C13": 1.55, "C13–C14": 1.54, "C13–O18": 1.41, "C13–O19": 1.41, "H11–O20": 1.21}, "bader_charge_e": -1.58, "bader_charges_e": {"C1": 0.34, "N5": -1.02, "C6": 0.32, "C10": 0.29, "C13": 1.0, "C14": 0.03, "O18": -1.06, "O19": -1.06, "O20": -1.0}, "work_function_eV": {"clean": 5.02, "with_it": 3.81}, "d_band_centre_of_the_bonded_atoms_when_clean_eV": -2.44, "largest_move_of_a_slab_atom_Å": 0.17, "wavenumbers_cm-1": "1252i 42 56 72 92 112 160 184 199 213 226 236 279 293 313 333 344 408 447 454 535 545 579 639 782 834 856 903 921 1033 1038 1043 1065 1084 1100 1116 1170 1194 1236 1325 1330 1355 1383 1402 1414 1415 1424 1429 1436 1462 2742 2877 2931 2973 2986 2989 3006 3024 3037 3062", "structure_Å": "C1 0.00 0.00 4.70; H2 -0.78 -0.60 5.19; H3 0.64 0.46 5.47; H4 0.62 -0.68 4.08; N5 -0.61 1.03 3.88; C6 0.33 2.01 3.36; H7 0.92 1.58 2.51; H8 1.04 2.28 4.16; H9 -0.20 2.89 2.98; C10 -1.74 0.64 3.17; H11 -1.38 -0.28 2.21; H12 -2.36 -0.03 3.77; C13 -2.64 1.66 2.42; C14 -3.45 2.48 3.43; H15 -4.08 1.81 4.05; H16 -4.10 3.17 2.87; H17 -2.78 3.06 4.08; O18 -3.52 0.89 1.64; O19 -1.89 2.56 1.63; O20 -1.18 -1.06 1.31; Cu(s) -2.70 -0.41 0.14; Cu(s) -4.01 1.78 -0.02; Cu(s) -1.22 1.79 -0.05; Cu(s) -2.60 3.93 0.16; Cu(s) -1.33 -2.68 0.12; Cu(s) 0.07 -0.41 -0.01"}}, "run_times": ["a search for a fragment's poses with the learned potential PET-MAD (83 atoms): 525 s on 16 vCPUs (AMD EPYC).", "a search for a step's saddles with the learned potential PET-MAD (84 atoms): 1,484 s on 16 vCPUs (AMD EPYC).", "rev-vdW-DF2 search for a saddle and its ends in our DFT code, with the learned potential PET-MAD choosing the steps, 2 runs (84 atoms): 526 to 821 s each on 16 vCPUs (AMD EPYC).", "rev-vdW-DF2 relaxation of a slab in our DFT code (64 atoms): 33 s on 16 vCPUs (AMD EPYC).", "rev-vdW-DF2 single point on a slab in our DFT code, with a search for lower electronic states, 3 runs (64 to 84 atoms): 22 to 346 s each on 16 vCPUs (AMD EPYC).", "r²SCAN+rVV10 single point on a slab in our DFT code, with a search for lower electronic states, 2 runs (64 to 84 atoms): 210 to 237 s each on 16 vCPUs (AMD EPYC).", "optB88-vdW single point on a slab in our DFT code, with a search for lower electronic states, 2 runs (64 to 84 atoms): 73 to 114 s each on 16 vCPUs (Intel Xeon).", "RPBE single point on a slab in our DFT code, with a search for lower electronic states, 2 runs (64 to 84 atoms): 50 to 67 s each on 16 vCPUs (AMD EPYC).", "searches for saddles and their ends with a learned potential, and not DFT (84 atoms): 25 s on one shared H100.", "rev-vdW-DF2 force constants of an adsorbate by finite differences in our DFT code, 4 runs (84 atoms): 470 to 1,218 s each on 16 vCPUs (AMD EPYC, Intel Xeon)."]}